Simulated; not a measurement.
{"formula": "Ba2HfZrO6", "space_group": "Fm-3m", "property": "Bader charges", "method": {"name": "r²SCAN, with Bader's analysis of the density", "program": "our DFT code", "known_error": "In our tests on over 100 crystals, our DFT code's and VASP's mean charges of an element differed by 0.01 e in the median, and by about 0.3 e at most, in perchlorates, where our DFT code's match a calculation with all the electrons."}, "notes": ["A Bader charge is not an oxidation state: in a salt it's usually smaller, and in an alloy it also counts how the atoms share the space.", "Our own script averages the atoms' charges, and gives any maximum of the density on a bond between two like atoms of a non-metal or metalloid to those atoms.", "The values leave out spin–orbit coupling.", "The remaining notes are on the crystal's structure and ground state.", "The gap in r²SCAN is typically 20 to 30% too narrow, by our tests."], "values": {"mean_charges_e": {"Ba": 1.58, "Hf": 2.68, "Zr": 2.65, "O": -1.41}, "mean_basin_volumes_Å3": {"Ba": 22.4, "Hf": 9.8, "Zr": 9.9, "O": 13.8}}, "structure": {"cell": {"a": 8.382}, "sites": [["Ba", "8c", 0.25, 0.25, 0.25], ["Hf", "4a", 0, 0, 0], ["Zr", "4b", 0.5, 0.5, 0.5], ["O", "24e", 0.2491, 0, 0]], "relaxed_in": "r²SCAN", "starting_structure": "a calculated one from the Alexandria database"}, "ground_state": {"method": "r²SCAN", "program": "our DFT code", "energy_above_hull_meV_per_atom": 0, "magnetic_order": "none"}, "run_times": {"this_property": ["Our DFT code, r²SCAN single point with Bader charges (10 atoms, 7×7×7 k-mesh): 10 s on 4 vCPUs (AMD EPYC)."]}}